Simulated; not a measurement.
{"formula": "BaY2Ge3O10", "space_group": "P2_1/m", "property": "refractive index and optical absorption", "method": {"name": "r²SCAN by independent particles, moved to HSE06's gap, without excitons, local fields, phonons or spin–orbit coupling", "program": "dft", "known_error": "In our tests on 54 crystals with direct gaps over 1.2 eV, it missed the refractive index measured below the gap by 3% on average, while Abbe numbers were about a quarter too high, and absorption near the edge was often only half the measured."}, "notes": ["The remaining notes are on the crystal's structure and ground state.", "The gap in r²SCAN is typically 20 to 30% too narrow, by our tests."], "structure": {"cell": {"a": 5.599, "b": 12.425, "c": 7.001, "beta": 106.41}, "sites": [["Ba", "2e", 0.2344, 0.25, 0.4879], ["Y", "4f", 0.1518, 0.6012, 0.1758], ["Ge", "2e", 0.4199, 0.25, 0.0246], ["Ge", "4f", 0.3052, 0.5523, 0.7017], ["O", "2e", 0.1202, 0.25, 0.8604], ["O", "2e", 0.6583, 0.25, 0.9119], ["O", "4f", 0.1165, 0.5402, 0.8633], ["O", "4f", 0.1358, 0.6174, 0.4875], ["O", "4f", 0.4318, 0.1384, 0.184], ["O", "4f", 0.4479, 0.0686, 0.6809]], "relaxed_in": "r²SCAN", "starting_structure": "a guess, made by putting other elements into another crystal's structure, and relaxing or resizing it with learned potentials"}, "values": {"refractive_index_at_long_wavelengths": 1.77, "electronic_permittivity": 3.13, "refractive_index_at_589_nm": 1.79, "refractive_index_at_589_nm_by_polarisation": {"along b": 1.78, "at 41° from c": 1.79, "at 25° from a": 1.81}, "birefringence_at_long_wavelengths": 0.022, "birefringence_at_589_nm": 0.023, "abbe_number": 51, "onset_of_direct_absorption_at_1_per_μm_eV": 5.69, "onset_above_band_gap_eV": 0.18, "onset_of_direct_absorption_at_10_per_μm_eV": 6.63, "direct_absorption_at_589_nm_per_μm": 0, "efficiency_of_an_ideal_solar_cell_0.5_μm_thick_by_direct_absorption_percent": 0.0}, "ground_state": {"method": "r²SCAN", "program": "dft", "energy_above_hull_meV_per_atom": 2, "magnetic_order": "none"}, "notes_on_the_results": {"notes": ["Every transition is moved up by 1.10 eV, which makes the least direct gap 5.52 eV, as in HSE06. That is also its band gap, to within 0.02 eV.", "The transition across r²SCAN's least direct gap, at Γ, is weak: its Kane energy 2|p|²/m is 0.14 eV, as a mean over polarisations. The first transition at that point whose mean Kane energy is 1 eV or more lies 0.56 eV higher.", "Some polarisation reaches 1 per μm at 5.60 eV, and at 6.08 eV all of them do, a spread of 0.48 eV. The first polarisation lies at 27° from c and the last at 45° from a, 89° apart.", "Up to 13 eV, the mean ε₂, smoothed by 0.1 eV, has peaks of 4.0 at 8.9 eV and 3.7 at 11.4 eV.", "The onsets share the error of HSE06's gap. In our tests on crystals other than halides to which it gave 4 to 6 eV, HSE06 missed 14 measured band gaps by 0.4 eV on average, nearly always too narrow, and 28 edges of absorption by as much, either way."]}, "run_times": {"this_property": ["HSE06 single point with band energies (32 atoms, 12 k-points, bands at 6 k-points): 31 s on 16 vCPUs (AMD EPYC).", "r²SCAN single point with independent-particle optics (32 atoms, 40 k-points, 263 bands, k·p interpolation between the k-points): 58 s on 16 vCPUs (AMD EPYC).", "r²SCAN single point with independent-particle optics (32 atoms, 40 k-points, 1 k-point for the optics, 86 empty bands): 21 s on 16 vCPUs (AMD EPYC).", "Together these used 29 vCPU-minutes."]}}